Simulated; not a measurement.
{"subject": "A step of wet etching: the Ge–O bond of Ge(OH)F₂–OGe(OH)₃, attacked in water by HF with H₃O⁺, with 3 further water molecules", "context": "The cluster is a free molecule that stands for one site of GeO₂, with no lattice to hold it. The etchant is met in acidified HF. Clusters and etchants are crossed systematically, so this needn't be a workable etch, and one step's rate isn't a film's etch rate.", "cluster_smiles": "[OH][Ge]([OH])([OH])[O:2][Ge:1]([OH])([F])[F]", "etchant_smiles": "[FH:3].[OH3+]", "numbered_atoms": "1 is the centre, 2 leaves it, and 3 or an atom like it attacks. Protons on N, O, S and halogens are free to move, so the names are of the starting forms.", "total_charge": 1, "method": {"search": "A learned potential (OrbMol-v2), with a correction for the solvent that we fitted to DFT, searched at random for the complexes, intermediates and saddles, with protons passing directly or by way of the other molecules. It kept only paths on which the named etchant breaks the named bond, though a water may bind the centre too, and which leave the cluster's other bonds whole. So an attack by another of the molecules, on another bond or on a capping group may be faster. Most of that search ran on a quicker network that we taught to copy the potential, which then refined the lowest. All structures are closed shells, so no path by way of radicals, or of the solid's own electrons and holes, was searched.", "structures_and_vibrations": "B3LYP-D4 in PySCF, in a C-PCM continuum of water with SMD's radii (but at least 2 Å for metals), then converged the lowest candidates, followed each saddle downhill to both its ends by relaxations in short steps, and gave the vibrations, by differences of its forces. Its basis is def2-SVP on H to F, and def2-TZVP on heavier atoms without the main groups' f functions, with diffuse functions on N, chalcogens and halogens. Every structure, vibration and energy here is from DFT or beyond. ", "energies": "Final energies are single points by PySCF, in the def2-TZVPD basis with density fitting, in SMD's continuum of water at 25 °C, with SMD18's radii for Br and I and at least 2 Å for each metal. Elements past Kr have def2's scalar-relativistic core potentials, and there is no other relativity, no spin–orbit coupling and no counterpoise correction. The second continuum is C-PCM, with 1.2 times the van der Waals radii (1.32 Å for H, and at least 2.4 Å for metals) and no surface tensions. The values in a vacuum are on the same structures. There most ions with two or more negative charges don't bind their last electrons, which only the basis holds in. CCSD(T) is a composite estimate of its basis limit in a vacuum, with ωB97M-V's solvation energy added: Hartree–Fock in quadruple zeta, MP2's correlation extrapolated from triple and quadruple zeta (both by PySCF), and Psi4's DLPNO-CCSD(T) less its local MP2 in triple zeta, with its normal cut-offs, but for a tight one on pairs and looser ones on triples. The bases are jun-cc-pV(n+d)Z for H, B to F and Al to Cl, cc-pwCVnZ for the d block, and aug-cc-pwCVnZ less its highest diffuse shell for the heavier p block, with core potentials from Cu on. The d block's outer cores and the heavier p block's d shells are correlated, and other cores are frozen. On 14 small reactions of ours, the local approximation was 0.014 eV (0.6% of their mean size) from canonical CCSD(T) on average, and at most 0.04 eV (3%), and bound every complex a little too weakly.", "charges_and_bond_orders": "Charges, Wiberg's bond orders (both in intrinsic atomic orbitals) and frontier levels are ωB97M-V's in SMD. Atoms are numbered by their lines in that point's own structure, and angles are in degrees.", "free_energies": "A free energy adds to each method's energy the zero-point and thermal terms of a rigid rotor and harmonic oscillator, with Grimme's free-rotor entropy for soft modes, at 1 mol/L. Each state is the lowest arrangement that was found for it, with no symmetry number or entropy of conformers, so values are for one bond. Changes of conformer and of hydrogen bonds, the moves of protons away from an intermediate's centre or within the reactants' and products' complexes, and a metal's uptake of water are all taken to be fast.", "barriers_and_rates": "The barrier is the largest rise in free energy along the path, from the separate reactants, their complex, or any intermediate that is reached before that rise's top. B3LYP-D4, with estimated thermal terms, judges which minima off the path are so reached. But where such a minimum seemed deep enough to raise the barrier, and its way in lay within about 30 kJ/mol of that top, ωB97M-V at 25 °C settles it for all methods. Every method's barrier is along the path that is lowest by ωB97M-V, which needn't be its own lowest. Rates are Eyring's, with no tunnelling or recrossing. The continuum is that of pure water at 25 °C at every temperature, which is a rough stand-in for a hot or concentrated bath, and its own entropy is counted in the energy. Bringing molecules together costs a gas's entropy here, so a barrier from the separate reactants probably grows too fast with temperature, by roughly 15 kJ/mol in 100 K, and these rates give no reliable activation energy."}, "known_errors": "These calculations missed their check against measurements, in every method. On 31 measured rates of molecules in water, ωB97M-V's barriers are 13 kJ/mol (17%) off on average, which is over a hundredfold in rate. It orders 49 of 53 clearly different pairs of molecules' rates rightly, but its differences are about as far off as the measured ones are large. Against 19 etch rates of Si, Ge and their compounds, each taken as one site's barrier, it's 27 kJ/mol (30%) off, and orders only 16 of 21 clear pairs rightly, so it doesn't predict selectivities. Its 22 activation energies are 30 kJ/mol (51%) too low on average. No molecule tested an oxidation, fluoride's attack on Si, or any bond of Si or Ge but Si–O, and nothing tested HfO₂, ZrO₂, a low-k film or any III–V compound but AlN. In our own tests, three new searches in place of the one, with an earlier and less thorough way of following them up, moved 102 barriers by 4 kJ/mol (6%) on average, 13 of them by over 10, and by at most 26. Converging and vibrating the structures again in a triple-zeta basis on every atom moved 21 smaller cases' barriers by 1.2 kJ/mol (1.4%) on average, and by at most 4. The forces leave out the grid's response. Adding it, on a finer grid, moved 34 structures' free energies by 0.3 kJ/mol on average (0.4% of a typical barrier), and by at most 3.", "separate_reactants": {"about": "The zero of every level is the cluster alone at 1 mol/L, and the etchant together with its waters at 1 mol/L, each in the continuum. That leaves out the coming together of HF and H₃O⁺ from a dilute bath, whose free energy is +21 kJ/mol by ωB97M-V at 1 mol/L, from three waters round each.", "cluster": {"centre": "Ge6", "centre's_charge": 1.93, "centre's_neighbours": [{"atoms": "Ge6–O5", "group": "O(Ge), which leaves", "length_ang": 1.744, "bond_order": 0.81, "charge": -0.93, "hydrogen_bonds_accepted": 0}, {"atoms": "Ge6–O7", "group": "OH", "length_ang": 1.748, "bond_order": 0.84, "charge": -0.85, "hydrogen_bonds_accepted": 0, "angle_from_the_leaving_atom": 116}, {"atoms": "Ge6–F8", "group": "F", "length_ang": 1.743, "bond_order": 0.66, "charge": -0.56, "hydrogen_bonds_accepted": 0, "angle_from_the_leaving_atom": 109}, {"atoms": "Ge6–F9", "group": "F", "length_ang": 1.743, "bond_order": 0.66, "charge": -0.56, "hydrogen_bonds_accepted": 0, "angle_from_the_leaving_atom": 109}], "highest_filled_eV": -11.834, "lowest_empty_eV": 0.114}, "etchant_with_its_waters": {"molecules": "HF + H₃O⁺ + 3 H₂O", "highest_filled_eV": -12.274, "imaginary_modes_counted_as_real_per_cm": ["30i"]}}, "mechanism": "associative: the centre takes a new group, and the bond breaks afterwards", "lowest_path_found": [{"point": "the reactants' complex", "molecules": "Ge₂H₄O₅F₂ + F⁻ + 2 H₃O⁺ + 2 H₂O", "free_energy_at_25_C_kJ_per_mol": {"ωB97M-V": 27.9, "PBE0-D3(BJ)": 20.5, "r²SCAN-D4": 19.5, "LC-ωPBE-D3(BJ)": 28.2}, "energy_without_thermal_terms_by_ωB97M-V_kJ_per_mol": -50.7, "centre": "Ge6", "centre's_charge": 1.93, "centre's_neighbours": [{"atoms": "Ge6–O5", "group": "O(Ge), which leaves", "length_ang": 1.741, "bond_order": 0.8, "charge": -0.92, "hydrogen_bonds_accepted": 0}, {"atoms": "Ge6–O7", "group": "OH", "length_ang": 1.745, "bond_order": 0.83, "charge": -0.84, "hydrogen_bonds_accepted": 1, "angle_from_the_leaving_atom": 119}, {"atoms": "Ge6–F8", "group": "F", "length_ang": 1.742, "bond_order": 0.66, "charge": -0.55, "hydrogen_bonds_accepted": 0, "angle_from_the_leaving_atom": 106}, {"atoms": "Ge6–F9", "group": "F", "length_ang": 1.741, "bond_order": 0.66, "charge": -0.55, "hydrogen_bonds_accepted": 0, "angle_from_the_leaving_atom": 109}]}, {"point": "saddle 1", "what": "Between the two ends of its descents, Ge6–F10 forms and H20 moves from F10 to O11.", "unstable_mode_per_cm": "58i", "that_mode_mostly_changes": ["Ge6–F10"], "free_energy_at_25_C_kJ_per_mol": {"ωB97M-V": 24.4, "PBE0-D3(BJ)": 25.7, "r²SCAN-D4": 19.2, "LC-ωPBE-D3(BJ)": 30.3, "ωB97M-V in C-PCM": 37.5}, "energy_without_thermal_terms_by_ωB97M-V_kJ_per_mol": -50.9, "note": "By ωB97M-V, with the thermal terms, it lies under a neighbouring minimum, and so is no barrier from that side.", "centre": "Ge6", "centre's_charge": 1.9, "centre's_neighbours": [{"atoms": "Ge6–O5", "group": "O(Ge), which leaves", "length_ang": 1.737, "bond_order": 0.8, "charge": -0.92, "hydrogen_bonds_accepted": 0}, {"atoms": "Ge6–O7", "group": "OH", "length_ang": 1.745, "bond_order": 0.85, "charge": -0.84, "hydrogen_bonds_accepted": 0, "angle_from_the_leaving_atom": 117}, {"atoms": "Ge6–F8", "group": "F", "length_ang": 1.753, "bond_order": 0.62, "charge": -0.55, "hydrogen_bonds_accepted": 1, "angle_from_the_leaving_atom": 113}, {"atoms": "Ge6–F9", "group": "F", "length_ang": 1.752, "bond_order": 0.64, "charge": -0.57, "hydrogen_bonds_accepted": 0, "angle_from_the_leaving_atom": 107}, {"atoms": "Ge6–F10", "group": "FH", "length_ang": 2.672, "bond_order": 0.08, "charge": -0.56, "hydrogen_bonds_accepted": 1, "angle_from_the_leaving_atom": 80}], "other_changing_bonds": [{"atoms": "F10–H20", "length_ang": 1.113, "bond_order": 0.43}, {"atoms": "O11–H20", "length_ang": 1.241, "bond_order": 0.39}]}, {"point": "intermediate 1", "what": "an adduct", "molecules": "Ge₂H₄O₅F₃⁻ + 2 H₃O⁺ + 2 H₂O", "free_energy_at_25_C_kJ_per_mol": {"ωB97M-V": -9.6, "PBE0-D3(BJ)": -5.2, "r²SCAN-D4": -14.8, "LC-ωPBE-D3(BJ)": -3.5, "ωB97M-V in C-PCM": 5.8}, "energy_without_thermal_terms_by_ωB97M-V_kJ_per_mol": -97.9, "centre": "Ge6", "centre's_charge": 1.87, "centre's_neighbours": [{"atoms": "Ge6–O5", "group": "O(Ge), which leaves", "length_ang": 1.812, "bond_order": 0.66, "charge": -0.9, "hydrogen_bonds_accepted": 1}, {"atoms": "Ge6–O7", "group": "OH", "length_ang": 1.803, "bond_order": 0.7, "charge": -0.82, "hydrogen_bonds_accepted": 1, "angle_from_the_leaving_atom": 118}, {"atoms": "Ge6–F8", "group": "F", "length_ang": 1.77, "bond_order": 0.62, "charge": -0.57, "hydrogen_bonds_accepted": 0, "angle_from_the_leaving_atom": 120}, {"atoms": "Ge6–F9", "group": "F", "length_ang": 1.839, "bond_order": 0.5, "charge": -0.61, "hydrogen_bonds_accepted": 0, "angle_from_the_leaving_atom": 90}, {"atoms": "Ge6–F10", "group": "F", "length_ang": 1.813, "bond_order": 0.54, "charge": -0.62, "hydrogen_bonds_accepted": 0, "angle_from_the_leaving_atom": 90}]}, {"point": "saddle 2", "what": "Between the two ends of its descents, Ge6–O13 forms.", "unstable_mode_per_cm": "77i", "that_mode_mostly_changes": ["Ge6–O13"], "free_energy_at_25_C_kJ_per_mol": {"ωB97M-V": 11.4, "PBE0-D3(BJ)": 22.6, "r²SCAN-D4": 9.2, "LC-ωPBE-D3(BJ)": 19.5, "ωB97M-V in C-PCM": 29.7}, "energy_without_thermal_terms_by_ωB97M-V_kJ_per_mol": -64.3, "centre": "Ge6", "centre's_charge": 1.86, "centre's_neighbours": [{"atoms": "Ge6–O5", "group": "O(Ge), which leaves", "length_ang": 1.831, "bond_order": 0.63, "charge": -0.89, "hydrogen_bonds_accepted": 1}, {"atoms": "Ge6–O7", "group": "OH", "length_ang": 1.804, "bond_order": 0.68, "charge": -0.82, "hydrogen_bonds_accepted": 1, "angle_from_the_leaving_atom": 109}, {"atoms": "Ge6–F8", "group": "F", "length_ang": 1.829, "bond_order": 0.51, "charge": -0.6, "hydrogen_bonds_accepted": 0, "angle_from_the_leaving_atom": 88}, {"atoms": "Ge6–F9", "group": "F", "length_ang": 1.807, "bond_order": 0.55, "charge": -0.61, "hydrogen_bonds_accepted": 0, "angle_from_the_leaving_atom": 89}, {"atoms": "Ge6–F10", "group": "F", "length_ang": 1.776, "bond_order": 0.61, "charge": -0.58, "hydrogen_bonds_accepted": 0, "angle_from_the_leaving_atom": 140}, {"atoms": "Ge6–O13", "group": "OH₂", "length_ang": 3.156, "bond_order": 0.05, "charge": -0.8, "hydrogen_bonds_accepted": 0, "angle_from_the_leaving_atom": 70}]}, {"point": "intermediate 2", "what": "an adduct", "molecules": "Ge₂H₆O₆F₃⁻ + 2 H₃O⁺ + H₂O", "free_energy_at_25_C_kJ_per_mol": {"ωB97M-V": -13.7, "PBE0-D3(BJ)": -0.6, "r²SCAN-D4": -20.5, "LC-ωPBE-D3(BJ)": -5.1, "ωB97M-V in C-PCM": -2.8}, "energy_without_thermal_terms_by_ωB97M-V_kJ_per_mol": -98.7, "centre": "Ge6", "centre's_charge": 1.82, "centre's_neighbours": [{"atoms": "Ge6–O5", "group": "O(Ge), which leaves", "length_ang": 1.897, "bond_order": 0.52, "charge": -0.89, "hydrogen_bonds_accepted": 1}, {"atoms": "Ge6–O7", "group": "OH", "length_ang": 1.855, "bond_order": 0.6, "charge": -0.81, "hydrogen_bonds_accepted": 1, "angle_from_the_leaving_atom": 90}, {"atoms": "Ge6–F8", "group": "F", "length_ang": 1.81, "bond_order": 0.54, "charge": -0.62, "hydrogen_bonds_accepted": 0, "angle_from_the_leaving_atom": 89}, {"atoms": "Ge6–F9", "group": "F", "length_ang": 1.811, "bond_order": 0.55, "charge": -0.62, "hydrogen_bonds_accepted": 0, "angle_from_the_leaving_atom": 176}, {"atoms": "Ge6–F10", "group": "F", "length_ang": 1.824, "bond_order": 0.51, "charge": -0.62, "hydrogen_bonds_accepted": 0, "angle_from_the_leaving_atom": 90}, {"atoms": "Ge6–O14", "group": "OH₂", "length_ang": 2.061, "bond_order": 0.37, "charge": -0.67, "hydrogen_bonds_accepted": 0, "angle_from_the_leaving_atom": 88}]}, {"point": "saddle 3", "what": "Between the two ends of its descents, H22 moves from O12 to O5.", "unstable_mode_per_cm": "422i", "that_mode_mostly_changes": ["O12–H22", "O5–H22"], "free_energy_at_25_C_kJ_per_mol": {"ωB97M-V": -22.1, "PBE0-D3(BJ)": -10.5, "r²SCAN-D4": -29.3, "LC-ωPBE-D3(BJ)": -14.9, "ωB97M-V in C-PCM": -12.0}, "energy_without_thermal_terms_by_ωB97M-V_kJ_per_mol": -96.3, "note": "By ωB97M-V, with the thermal terms, it lies under a neighbouring minimum, and so is no barrier from that side.", "centre": "Ge6", "centre's_charge": 1.83, "centre's_neighbours": [{"atoms": "Ge6–O5", "group": "OH(Ge), which leaves", "length_ang": 1.919, "bond_order": 0.48, "charge": -0.83, "hydrogen_bonds_accepted": 0}, {"atoms": "Ge6–O7", "group": "OH", "length_ang": 1.842, "bond_order": 0.62, "charge": -0.81, "hydrogen_bonds_accepted": 1, "angle_from_the_leaving_atom": 96}, {"atoms": "Ge6–F8", "group": "F", "length_ang": 1.823, "bond_order": 0.51, "charge": -0.6, "hydrogen_bonds_accepted": 0, "angle_from_the_leaving_atom": 86}, {"atoms": "Ge6–F9", "group": "F", "length_ang": 1.805, "bond_order": 0.54, "charge": -0.61, "hydrogen_bonds_accepted": 0, "angle_from_the_leaving_atom": 88}, {"atoms": "Ge6–F10", "group": "F", "length_ang": 1.806, "bond_order": 0.55, "charge": -0.61, "hydrogen_bonds_accepted": 0, "angle_from_the_leaving_atom": 168}, {"atoms": "Ge6–O13", "group": "OH₂", "length_ang": 2.071, "bond_order": 0.36, "charge": -0.65, "hydrogen_bonds_accepted": 0, "angle_from_the_leaving_atom": 85}], "other_changing_bonds": [{"atoms": "O5–H22", "length_ang": 1.179, "bond_order": 0.44}, {"atoms": "O12–H22", "length_ang": 1.237, "bond_order": 0.39}], "other_imaginary_modes_counted_as_real_per_cm": ["23i"]}, {"point": "intermediate 3", "what": "an adduct", "molecules": "Ge₂H₇O₆F₃ + H₃O⁺ + 2 H₂O", "free_energy_at_25_C_kJ_per_mol": {"ωB97M-V": -18.8, "PBE0-D3(BJ)": -5.4, "r²SCAN-D4": -22.7, "LC-ωPBE-D3(BJ)": -10.2, "ωB97M-V in C-PCM": -9.3}, "energy_without_thermal_terms_by_ωB97M-V_kJ_per_mol": -99.1, "centre": "Ge6", "centre's_charge": 1.84, "centre's_neighbours": [{"atoms": "Ge6–O5", "group": "OH(Ge), which leaves", "length_ang": 1.948, "bond_order": 0.45, "charge": -0.8, "hydrogen_bonds_accepted": 0}, {"atoms": "Ge6–O7", "group": "OH", "length_ang": 1.837, "bond_order": 0.63, "charge": -0.81, "hydrogen_bonds_accepted": 1, "angle_from_the_leaving_atom": 95}, {"atoms": "Ge6–F8", "group": "F", "length_ang": 1.817, "bond_order": 0.52, "charge": -0.6, "hydrogen_bonds_accepted": 0, "angle_from_the_leaving_atom": 85}, {"atoms": "Ge6–F9", "group": "F", "length_ang": 1.8, "bond_order": 0.55, "charge": -0.61, "hydrogen_bonds_accepted": 0, "angle_from_the_leaving_atom": 88}, {"atoms": "Ge6–F10", "group": "F", "length_ang": 1.8, "bond_order": 0.56, "charge": -0.61, "hydrogen_bonds_accepted": 0, "angle_from_the_leaving_atom": 168}, {"atoms": "Ge6–O13", "group": "OH₂", "length_ang": 2.062, "bond_order": 0.36, "charge": -0.65, "hydrogen_bonds_accepted": 0, "angle_from_the_leaving_atom": 85}]}, {"point": "saddle 4", "what": "Between the two ends of its descents, Ge6–O5 breaks and H28 moves from O7 to O14.", "unstable_mode_per_cm": "44i", "that_mode_mostly_changes": ["O5–Ge6"], "free_energy_at_25_C_kJ_per_mol": {"ωB97M-V": 12.2, "PBE0-D3(BJ)": 18.8, "r²SCAN-D4": 5.5, "LC-ωPBE-D3(BJ)": 18.7, "ωB97M-V in C-PCM": 22.5}, "energy_without_thermal_terms_by_ωB97M-V_kJ_per_mol": -68.5, "centre": "Ge6", "centre's_charge": 1.86, "centre's_neighbours": [{"atoms": "Ge6–O5", "group": "OH(Ge), which leaves", "length_ang": 2.887, "bond_order": 0.06, "charge": -0.83, "hydrogen_bonds_accepted": 0}, {"atoms": "Ge6–O7", "group": "OH", "length_ang": 1.822, "bond_order": 0.66, "charge": -0.78, "hydrogen_bonds_accepted": 1, "angle_from_the_leaving_atom": 74}, {"atoms": "Ge6–F8", "group": "F", "length_ang": 1.826, "bond_order": 0.51, "charge": -0.59, "hydrogen_bonds_accepted": 1, "angle_from_the_leaving_atom": 91}, {"atoms": "Ge6–F9", "group": "F", "length_ang": 1.822, "bond_order": 0.53, "charge": -0.62, "hydrogen_bonds_accepted": 0, "angle_from_the_leaving_atom": 80}, {"atoms": "Ge6–F10", "group": "F", "length_ang": 1.772, "bond_order": 0.6, "charge": -0.59, "hydrogen_bonds_accepted": 0, "angle_from_the_leaving_atom": 175}, {"atoms": "Ge6–O13", "group": "OH", "length_ang": 1.81, "bond_order": 0.69, "charge": -0.8, "hydrogen_bonds_accepted": 1, "angle_from_the_leaving_atom": 76}], "other_changing_bonds": [{"atoms": "O7–H28", "length_ang": 1.414, "bond_order": 0.24}, {"atoms": "O14–H28", "length_ang": 1.066, "bond_order": 0.58}]}, {"point": "the products' complex", "molecules": "GeH₂O₂F₃⁻ + GeH₄O₄ + 2 H₃O⁺ + H₂O", "free_energy_at_25_C_kJ_per_mol": {"ωB97M-V": 3.6, "PBE0-D3(BJ)": 3.5, "r²SCAN-D4": -5.4, "LC-ωPBE-D3(BJ)": 8.4, "ωB97M-V in C-PCM": 23.5}, "energy_without_thermal_terms_by_ωB97M-V_kJ_per_mol": -86.9, "centre": "Ge6", "centre's_charge": 1.88, "centre's_neighbours": [{"atoms": "Ge6–O5", "group": "OH(Ge), which leaves", "length_ang": 5.389, "bond_order": 0, "charge": -0.82, "hydrogen_bonds_accepted": 1}, {"atoms": "Ge6–O7", "group": "OH", "length_ang": 1.797, "bond_order": 0.7, "charge": -0.8, "hydrogen_bonds_accepted": 1}, {"atoms": "Ge6–F8", "group": "F", "length_ang": 1.771, "bond_order": 0.62, "charge": -0.58, "hydrogen_bonds_accepted": 0}, {"atoms": "Ge6–F9", "group": "F", "length_ang": 1.849, "bond_order": 0.49, "charge": -0.59, "hydrogen_bonds_accepted": 1}, {"atoms": "Ge6–F10", "group": "F", "length_ang": 1.821, "bond_order": 0.53, "charge": -0.63, "hydrogen_bonds_accepted": 0}, {"atoms": "Ge6–O13", "group": "OH", "length_ang": 1.807, "bond_order": 0.69, "charge": -0.81, "hydrogen_bonds_accepted": 1}]}], "barrier": {"at_25_C_kJ_per_mol": {"ωB97M-V": 42.6, "PBE0-D3(BJ)": 37.5, "r²SCAN-D4": 43.4, "LC-ωPBE-D3(BJ)": 39.8, "ωB97M-V in C-PCM": 56.2}, "range_over_the_methods_kJ_per_mol": 18.7, "that_range_as_percent_of_ωB97M-V's_barrier": 44, "by_ωB97M-V_it_runs": "from intermediate 4, a side well that is reached more easily than that top, to saddle 4", "its_parts_by_ωB97M-V_kJ_per_mol": {"energy_in_a_vacuum": 57.9, "the_continuum": -19.1, "zero_point_energy": 2.0, "thermal_enthalpy": -3.1, "minus_T_times_entropy": 5.0}, "the_same_rise_by_the_structures'_B3LYP-D4_kJ_per_mol": 32.3}, "rates": [{"celsius": 25, "barrier_by_ωB97M-V_kJ_per_mol": 42.6, "log10_of_the_rate_per_second_with_1_mol_per_L_of_etchant_with_its_parts_together": {"ωB97M-V": 5.3, "PBE0-D3(BJ)": 6.2, "r²SCAN-D4": 5.2, "LC-ωPBE-D3(BJ)": 5.8, "ωB97M-V in C-PCM": 2.9}}, {"celsius": 80, "barrier_by_ωB97M-V_kJ_per_mol": 43.6, "log10_of_the_rate_per_second_with_1_mol_per_L_of_etchant_with_its_parts_together": {"ωB97M-V": 6.4, "PBE0-D3(BJ)": 7.3, "r²SCAN-D4": 6.5, "LC-ωPBE-D3(BJ)": 6.6, "ωB97M-V in C-PCM": 3.3}}], "other_minima": [{"point": "intermediate 4", "what": "an adduct", "molecules": "Ge₂H₈O₆F₃⁺ + 3 H₂O", "free_energy_at_25_C_kJ_per_mol": {"ωB97M-V": -30.5, "PBE0-D3(BJ)": -14.9, "r²SCAN-D4": -34.2, "LC-ωPBE-D3(BJ)": -20.3, "ωB97M-V in C-PCM": -26.5}, "energy_without_thermal_terms_by_ωB97M-V_kJ_per_mol": -107.3, "centre": "Ge6", "centre's_charge": 1.85, "centre's_neighbours": [{"atoms": "Ge6–O5", "group": "OH(Ge), which leaves", "length_ang": 1.938, "bond_order": 0.46, "charge": -0.81, "hydrogen_bonds_accepted": 0}, {"atoms": "Ge6–O7", "group": "OH₂", "length_ang": 1.909, "bond_order": 0.5, "charge": -0.69, "hydrogen_bonds_accepted": 0, "angle_from_the_leaving_atom": 91}, {"atoms": "Ge6–F8", "group": "F", "length_ang": 1.791, "bond_order": 0.56, "charge": -0.6, "hydrogen_bonds_accepted": 0, "angle_from_the_leaving_atom": 88}, {"atoms": "Ge6–F9", "group": "F", "length_ang": 1.791, "bond_order": 0.57, "charge": -0.6, "hydrogen_bonds_accepted": 0, "angle_from_the_leaving_atom": 174}, {"atoms": "Ge6–F10", "group": "F", "length_ang": 1.803, "bond_order": 0.54, "charge": -0.6, "hydrogen_bonds_accepted": 0, "angle_from_the_leaving_atom": 88}, {"atoms": "Ge6–O14", "group": "OH₂", "length_ang": 2.002, "bond_order": 0.41, "charge": -0.66, "hydrogen_bonds_accepted": 0, "angle_from_the_leaving_atom": 86}]}, {"point": "intermediate 5", "what": "an adduct", "molecules": "Ge₂H₇O₆F₃ + H₃O⁺ + 2 H₂O", "free_energy_at_25_C_kJ_per_mol": {"ωB97M-V": -20.5, "PBE0-D3(BJ)": -4.1, "r²SCAN-D4": -22.2, "LC-ωPBE-D3(BJ)": -9.0, "ωB97M-V in C-PCM": -1.3}, "energy_without_thermal_terms_by_ωB97M-V_kJ_per_mol": -111.1, "centre": "Ge6", "centre's_charge": 1.83, "centre's_neighbours": [{"atoms": "Ge6–O5", "group": "O(Ge), which leaves", "length_ang": 1.856, "bond_order": 0.58, "charge": -0.91, "hydrogen_bonds_accepted": 1}, {"atoms": "Ge6–O7", "group": "OH₂", "length_ang": 1.985, "bond_order": 0.42, "charge": -0.67, "hydrogen_bonds_accepted": 0, "angle_from_the_leaving_atom": 89}, {"atoms": "Ge6–F8", "group": "F", "length_ang": 1.802, "bond_order": 0.56, "charge": -0.61, "hydrogen_bonds_accepted": 0, "angle_from_the_leaving_atom": 173}, {"atoms": "Ge6–F9", "group": "F", "length_ang": 1.799, "bond_order": 0.56, "charge": -0.61, "hydrogen_bonds_accepted": 0, "angle_from_the_leaving_atom": 94}, {"atoms": "Ge6–F10", "group": "F", "length_ang": 1.819, "bond_order": 0.53, "charge": -0.6, "hydrogen_bonds_accepted": 0, "angle_from_the_leaving_atom": 92}, {"atoms": "Ge6–O14", "group": "OH₂", "length_ang": 1.978, "bond_order": 0.42, "charge": -0.67, "hydrogen_bonds_accepted": 0, "angle_from_the_leaving_atom": 89}]}, {"point": "intermediate 6", "what": "an adduct", "molecules": "Ge₂H₅O₅F₃ + H₃O⁺ + 3 H₂O", "free_energy_at_25_C_kJ_per_mol": {"ωB97M-V": -3.5, "PBE0-D3(BJ)": 2.0, "r²SCAN-D4": -10.5, "LC-ωPBE-D3(BJ)": 2.6, "ωB97M-V in C-PCM": 13.9}, "energy_without_thermal_terms_by_ωB97M-V_kJ_per_mol": -86.2, "centre": "Ge6", "centre's_charge": 1.89, "centre's_neighbours": [{"atoms": "Ge6–O5", "group": "O(Ge), which leaves", "length_ang": 1.794, "bond_order": 0.69, "charge": -0.91, "hydrogen_bonds_accepted": 1}, {"atoms": "Ge6–O7", "group": "OH₂", "length_ang": 1.859, "bond_order": 0.57, "charge": -0.69, "hydrogen_bonds_accepted": 0, "angle_from_the_leaving_atom": 112}, {"atoms": "Ge6–F8", "group": "F", "length_ang": 1.766, "bond_order": 0.64, "charge": -0.56, "hydrogen_bonds_accepted": 0, "angle_from_the_leaving_atom": 122}, {"atoms": "Ge6–F9", "group": "F", "length_ang": 1.819, "bond_order": 0.52, "charge": -0.6, "hydrogen_bonds_accepted": 0, "angle_from_the_leaving_atom": 93}, {"atoms": "Ge6–F10", "group": "F", "length_ang": 1.798, "bond_order": 0.56, "charge": -0.6, "hydrogen_bonds_accepted": 0, "angle_from_the_leaving_atom": 93}]}], "ways_into_side_wells": [{"from": "intermediate 1", "to": "intermediate 6", "point": "saddle 5", "what": "Between the two ends of its descents, H23 moves from O13 to O7.", "unstable_mode_per_cm": "441i", "that_mode_mostly_changes": ["O13–H23", "O7–H23"], "free_energy_at_25_C_kJ_per_mol": {"ωB97M-V": -6.1, "PBE0-D3(BJ)": -1.5, "r²SCAN-D4": -15.0, "LC-ωPBE-D3(BJ)": -0.7, "ωB97M-V in C-PCM": 12.8}, "energy_without_thermal_terms_by_ωB97M-V_kJ_per_mol": -85.4, "note": "By ωB97M-V, with the thermal terms, it lies under a neighbouring minimum, and so is no barrier from that side.", "centre": "Ge6", "centre's_charge": 1.89, "centre's_neighbours": [{"atoms": "Ge6–O5", "group": "O(Ge), which leaves", "length_ang": 1.799, "bond_order": 0.68, "charge": -0.91, "hydrogen_bonds_accepted": 1}, {"atoms": "Ge6–O7", "group": "OH₂", "length_ang": 1.838, "bond_order": 0.61, "charge": -0.73, "hydrogen_bonds_accepted": 0, "angle_from_the_leaving_atom": 112}, {"atoms": "Ge6–F8", "group": "F", "length_ang": 1.769, "bond_order": 0.63, "charge": -0.57, "hydrogen_bonds_accepted": 0, "angle_from_the_leaving_atom": 123}, {"atoms": "Ge6–F9", "group": "F", "length_ang": 1.827, "bond_order": 0.51, "charge": -0.6, "hydrogen_bonds_accepted": 0, "angle_from_the_leaving_atom": 92}, {"atoms": "Ge6–F10", "group": "F", "length_ang": 1.803, "bond_order": 0.56, "charge": -0.61, "hydrogen_bonds_accepted": 0, "angle_from_the_leaving_atom": 92}], "other_changing_bonds": [{"atoms": "O7–H23", "length_ang": 1.176, "bond_order": 0.45}, {"atoms": "O13–H23", "length_ang": 1.246, "bond_order": 0.38}]}, {"from": "intermediate 6", "to": "intermediate 5", "point": "saddle 6", "what": "Between the two ends of its descents, Ge6–O14 forms.", "unstable_mode_per_cm": "69i", "that_mode_mostly_changes": ["Ge6–O14"], "free_energy_at_25_C_kJ_per_mol": {"ωB97M-V": 8.2, "PBE0-D3(BJ)": 15.8, "r²SCAN-D4": 6.7, "LC-ωPBE-D3(BJ)": 16.3, "ωB97M-V in C-PCM": 10.2}, "energy_without_thermal_terms_by_ωB97M-V_kJ_per_mol": -73.6, "centre": "Ge6", "centre's_charge": 1.89, "centre's_neighbours": [{"atoms": "Ge6–O5", "group": "O(Ge), which leaves", "length_ang": 1.774, "bond_order": 0.74, "charge": -0.92, "hydrogen_bonds_accepted": 0}, {"atoms": "Ge6–O7", "group": "OH₂", "length_ang": 1.973, "bond_order": 0.44, "charge": -0.68, "hydrogen_bonds_accepted": 0, "angle_from_the_leaving_atom": 92}, {"atoms": "Ge6–F8", "group": "F", "length_ang": 1.771, "bond_order": 0.61, "charge": -0.57, "hydrogen_bonds_accepted": 0, "angle_from_the_leaving_atom": 142}, {"atoms": "Ge6–F9", "group": "F", "length_ang": 1.794, "bond_order": 0.57, "charge": -0.6, "hydrogen_bonds_accepted": 0, "angle_from_the_leaving_atom": 92}, {"atoms": "Ge6–F10", "group": "F", "length_ang": 1.76, "bond_order": 0.61, "charge": -0.58, "hydrogen_bonds_accepted": 0, "angle_from_the_leaving_atom": 110}, {"atoms": "Ge6–O14", "group": "OH₂", "length_ang": 3.137, "bond_order": 0.04, "charge": -0.71, "hydrogen_bonds_accepted": 1, "angle_from_the_leaving_atom": 74}]}], "net_reaction": {"about": "That bond's reaction with the neutral reagent, between separate molecules in the continuum with no explicit water, each at 1 mol/L but for water, which is pure. Against eight measured equilibria, ωB97M-V's net reactions are 28 kJ/mol (109%) too favourable for the four in which HF replaces a borate's OH, and 6 (47%) off on average for the rest. Against the NBS tables (Wagman et al., J. Phys. Chem. Ref. Data 11, Suppl. 2, 1982), ωB97M-V in SMD hydrates a lone HF 14 kJ/mol (43%) too weakly, and a water 4 kJ/mol (16%) too strongly, which by itself makes the side with HF too high.", "smiles": "F + [OH][Ge]([OH])([OH])[O][Ge]([OH])([F])[F] >> [OH][Ge]([F])([F])[F] + [OH][Ge]([OH])([OH])[OH]", "free_energy_at_25_C_kJ_per_mol": {"ωB97M-V": -12.0, "PBE0-D3(BJ)": -10.8, "r²SCAN-D4": -14.8, "LC-ωPBE-D3(BJ)": -11.2, "CCSD(T)": -8.1, "ωB97M-V in C-PCM": -4.5}, "energy_without_thermal_terms_by_ωB97M-V_kJ_per_mol": -1.8}, "other_saddles_or_held_points": {"about": "These are the structures' own B3LYP-D4 energies, with no thermal terms, above the reactants' complex. None is on the paths above.", "list": [{"between": ["intermediate 5", "intermediate 4"], "is_a_saddle": true, "energy_kJ_per_mol": -24.8, "changing_bonds_ang": ["O–H 1.17", "O–H 1.26"]}, {"between": ["intermediate 3", "an adduct"], "is_a_saddle": true, "energy_kJ_per_mol": 1.9, "changing_bonds_ang": ["O–H 1.16", "O–H 1.27"]}, {"between": ["the products' complex", "an adduct"], "is_a_saddle": true, "energy_kJ_per_mol": 2.2, "changing_bonds_ang": ["O–Ge 2.53"]}, {"between": ["intermediate 5", "intermediate 1"], "is_a_saddle": true, "energy_kJ_per_mol": 7.5, "changing_bonds_ang": ["Ge–O 2.83", "O–H 1.09", "O–H 1.36"]}, {"between": ["intermediate 4", "intermediate 3"], "is_a_saddle": true, "energy_kJ_per_mol": 11.7, "changing_bonds_ang": ["O–H 0.97", "O–H 1.09", "O–H 1.36"]}, {"between": ["intermediate 3", "intermediate 1"], "is_a_saddle": true, "energy_kJ_per_mol": 20.6, "changing_bonds_ang": ["O–H 1.08", "Ge–O 2.95", "O–H 1.40"]}]}, "starts_in_the_search": 9415, "doubts": ["Some of these results are doubtful; see the notes after them."], "series": ["Ge–OGe(OH)₃, with OH or F on the centre, in which what changes is the number of F groups on the centre", "M(OH)F₂–OM(OH)₃, in which what changes is the element M", "Ge(OH)F₂–OGe(OH)₃ with each etchant"], "structures_ang": {"the separate cluster": ["O 1.131 0.783 0.868", "Ge -0.602 0.961 0.509", "O -1.094 2.506 -0.176", "O -1.677 0.795 1.894", "O -0.863 -0.346 -0.683", "Ge 0.219 -1.614 -1.197", "O 1.834 -1.576 -0.527", "F -0.522 -3.158 -0.874", "F 0.297 -1.611 -2.938", "H 1.449 1.321 1.614", "H -0.600 2.736 -0.981", "H -1.491 0.001 2.423", "H 1.917 -0.797 0.069"], "the reactants' complex": ["O 1.894 0.216 0.316", "Ge 1.166 1.249 1.607", "O 0.468 2.717 0.957", "O 2.347 1.760 2.800", "O -0.043 0.179 2.357", "Ge -1.681 -0.270 1.975", "O -2.155 -0.362 0.298", "F -1.971 -1.770 2.813", "F -2.777 0.861 2.719", "F -0.960 -2.335 -0.883", "O -1.265 1.909 -1.021", "O 1.068 -2.328 0.314", "O 0.798 0.797 -2.084", "O 0.021 -1.350 -3.143", "H 2.864 0.296 0.265", "H -0.200 2.532 0.250", "H 2.789 1.019 3.249", "H -1.727 -1.130 -0.186", "H 1.409 -1.387 0.338", "H -1.901 2.451 -1.514", "H -1.761 1.152 -0.632", "H -0.041 1.280 -1.761", "H 0.072 -2.348 -0.256", "H 0.910 -2.593 1.237", "H 1.285 0.543 -1.250", "H 0.484 -0.086 -2.557", "H -0.657 -1.205 -3.822", "H -0.437 -1.796 -2.389"], "saddle 1": ["O -1.232 2.506 -1.055", "Ge 0.372 1.818 -1.190", "O 1.249 2.901 -2.262", "O 1.198 1.607 0.399", "O 0.410 0.156 -1.812", "Ge -0.694 -1.173 -1.993", "O -0.055 -2.671 -2.621", "F -1.754 -1.361 -0.610", "F -1.862 -0.717 -3.216", "F 0.940 -2.197 -0.143", "O 2.664 -0.673 0.352", "O -0.302 -1.905 2.239", "O -0.515 0.605 2.203", "O -2.625 0.971 0.741", "H -1.804 2.011 -0.417", "H 2.171 2.629 -2.411", "H 1.609 2.426 0.732", "H 0.588 -3.038 -1.985", "H 0.135 -2.140 1.389", "H 1.769 -1.490 0.087", "H 2.227 0.215 0.440", "H 3.053 -0.880 1.219", "H 0.280 -2.243 2.938", "H -0.394 -0.434 2.249", "H -1.390 0.774 1.714", "H 0.198 0.975 1.605", "H -3.487 1.213 1.117", "H -2.747 0.116 0.291"], "intermediate 1": ["O -2.653 -0.189 -1.184", "Ge -1.191 0.798 -1.371", "O -1.634 2.194 -2.355", "O 0.137 -0.173 -2.082", "O -0.682 1.121 0.300", "Ge 0.632 2.289 0.740", "O 2.335 1.696 0.713", "F 0.236 3.979 1.089", "F 0.811 2.743 -1.033", "F 0.421 1.887 2.495", "O 1.641 -2.266 1.036", "O -2.539 -2.276 0.580", "O 2.335 -0.468 -0.740", "O -0.636 -1.110 1.728", "H -3.105 -0.359 -2.028", "H -0.900 2.834 -2.377", "H 0.206 -0.106 -3.050", "H 2.631 1.452 1.606", "H 2.273 -2.356 1.770", "H 1.524 -3.163 0.680", "H -2.711 -1.583 -0.103", "H -3.344 -2.324 1.120", "H 2.427 0.386 -0.192", "H -0.635 -0.224 1.250", "H 2.122 -1.203 -0.077", "H 1.502 -0.350 -1.314", "H -1.430 -1.653 1.309", "H 0.225 -1.574 1.492"], "saddle 2": ["O -1.040 2.841 1.328", "Ge -0.510 1.810 -0.005", "O 0.477 2.907 -0.971", "O -1.844 1.075 -0.943", "O 0.500 0.439 0.528", "Ge -0.016 -0.805 1.769", "O -0.782 -2.207 0.932", "F -1.609 0.086 1.897", "F 1.677 -1.437 1.774", "F -0.067 -1.026 3.531", "O -1.629 -1.475 -1.392", "O 2.103 -0.354 -1.263", "O 1.061 1.780 3.224", "O 0.555 -1.668 -2.866", "H -1.727 2.398 1.856", "H 0.923 2.465 -1.713", "H -2.245 1.670 -1.600", "H -0.169 -2.956 0.839", "H -1.327 -1.829 -0.478", "H -1.772 -0.476 -1.272", "H -0.839 -1.578 -2.009", "H 1.486 -0.041 -0.487", "H 1.537 -0.903 -1.914", "H 2.798 -0.932 -0.897", "H 0.745 1.722 4.138", "H 0.394 2.326 2.771", "H 0.488 -1.250 -3.742", "H 0.830 -2.586 -3.034"], "intermediate 2": ["O -1.049 0.326 -2.977", "Ge -0.317 -0.667 -1.691", "O -1.445 -1.720 -0.798", "O 0.959 -1.731 -2.292", "O 0.337 0.527 -0.566", "Ge -0.666 1.954 0.180", "O -0.562 1.153 1.850", "F 0.864 2.912 0.310", "F -1.618 3.376 0.770", "F -2.207 1.103 -0.297", "O 2.354 -0.181 0.674", "O 1.490 -2.211 2.073", "O -0.991 -1.299 1.804", "O -0.839 2.739 -1.717", "H -1.836 -0.061 -3.395", "H -1.428 -2.646 -1.093", "H 1.541 -1.296 -2.938", "H -1.090 1.626 2.512", "H 1.481 0.155 0.142", "H -0.836 -0.242 1.852", "H 2.649 0.532 1.268", "H 2.080 -0.969 1.251", "H 1.678 -3.072 1.661", "H 1.818 -2.278 2.986", "H -0.093 -1.720 1.957", "H -1.239 -1.514 0.855", "H -1.003 2.008 -2.368", "H -0.032 3.197 -2.012"], "saddle 3": ["O -1.051 3.006 1.105", "Ge -0.565 1.915 -0.188", "O 0.383 2.937 -1.265", "O -1.915 1.091 -1.016", "O 0.445 0.566 0.428", "Ge 0.061 -0.540 1.948", "O -0.714 -1.911 0.994", "F -1.520 0.360 2.057", "F 1.737 -1.199 1.828", "F -0.185 -1.286 3.574", "O -1.531 -1.467 -1.327", "O 2.091 -0.272 -1.128", "O 0.908 0.992 3.054", "O 0.608 -1.713 -2.850", "H -1.491 2.508 1.817", "H 0.616 2.497 -2.100", "H -2.424 1.651 -1.627", "H -0.175 -2.718 1.022", "H -1.181 -1.685 -0.356", "H -1.744 -0.481 -1.309", "H -0.751 -1.585 -1.953", "H 1.260 0.149 -0.314", "H 1.614 -0.846 -1.788", "H 2.726 -0.845 -0.666", "H 0.703 0.916 4.003", "H 0.679 1.904 2.797", "H 0.532 -1.310 -3.732", "H 0.883 -2.632 -3.008"], "intermediate 3": ["O -1.036 3.005 1.119", "Ge -0.559 1.933 -0.189", "O 0.408 2.945 -1.253", "O -1.896 1.095 -1.016", "O 0.452 0.577 0.449", "Ge 0.056 -0.558 1.983", "O -0.688 -1.920 1.001", "F -1.520 0.344 2.044", "F 1.739 -1.188 1.865", "F -0.212 -1.303 3.600", "O -1.519 -1.468 -1.322", "O 2.129 -0.260 -1.173", "O 0.872 0.982 3.086", "O 0.569 -1.745 -2.884", "H -1.483 2.504 1.824", "H 0.627 2.513 -2.096", "H -2.410 1.650 -1.627", "H -0.134 -2.716 1.017", "H -1.165 -1.686 -0.357", "H -1.726 -0.483 -1.305", "H -0.745 -1.596 -1.959", "H 1.195 0.203 -0.227", "H 1.651 -0.842 -1.814", "H 2.790 -0.824 -0.741", "H 0.588 0.967 4.018", "H 0.723 1.891 2.766", "H 0.467 -1.353 -3.767", "H 0.827 -2.669 -3.041"], "saddle 4": ["O -0.811 -1.977 1.830", "Ge -1.622 -0.470 1.339", "O -3.052 -0.330 2.366", "O -2.007 -0.448 -0.403", "O -0.444 0.837 1.433", "Ge 1.777 1.520 -0.281", "O 0.412 2.628 -0.759", "F 1.172 0.395 -1.585", "F 2.128 2.589 1.152", "F 3.168 2.071 -1.230", "O 0.741 -2.260 -1.939", "O 1.425 -2.311 0.512", "O 2.346 0.070 0.642", "O -1.728 1.775 -1.673", "H -1.411 -2.732 1.960", "H -3.631 0.406 2.104", "H -2.768 -0.999 -0.652", "H 0.282 3.338 -0.108", "H 1.368 -2.674 -2.553", "H 0.889 -1.293 -2.019", "H -1.886 0.875 -1.220", "H -0.087 0.964 2.328", "H 0.568 -2.294 1.042", "H 1.157 -2.405 -0.481", "H 1.815 -1.363 0.588", "H 2.636 0.320 1.535", "H -1.632 1.616 -2.630", "H -0.805 2.152 -1.299"], "the products' complex": ["O 0.808 2.008 0.307", "Ge -0.855 2.304 -0.239", "O -0.987 1.408 -1.766", "O -1.219 3.998 -0.580", "O -1.862 1.668 1.084", "Ge 1.854 -1.295 -1.457", "O 0.092 -1.092 -1.746", "F 2.926 -1.413 -2.862", "F 2.137 0.532 -1.470", "F 1.646 -3.104 -1.470", "O -1.476 -2.256 -0.185", "O -1.223 -0.807 1.911", "O 2.555 -1.341 0.207", "O 1.244 0.040 1.946", "H 1.354 1.592 -0.408", "H -1.860 1.467 -2.191", "H -1.315 4.532 0.228", "H -0.223 -0.153 -1.801", "H -1.404 -1.732 0.698", "H -1.169 -3.166 -0.022", "H -2.796 1.933 1.025", "H -1.599 0.082 1.672", "H -0.812 -1.801 -0.869", "H -1.668 -1.098 2.724", "H 1.792 -0.547 1.310", "H 2.658 -2.261 0.506", "H 0.330 -0.389 2.034", "H 1.072 0.891 1.416"], "intermediate 4": ["O 1.074 -2.089 -2.537", "Ge -0.260 -1.177 -1.845", "O -1.174 -0.168 -2.989", "O -1.259 -2.279 -0.894", "O 0.334 0.079 -0.702", "Ge -0.698 1.537 0.051", "O -0.576 0.785 1.801", "F 0.838 2.433 0.267", "F -1.669 2.944 0.583", "F -2.173 0.548 -0.258", "O 2.406 -0.420 0.507", "O 1.839 0.831 2.868", "O -1.144 -1.706 1.840", "O -0.822 2.220 -1.827", "H 1.611 -1.568 -3.160", "H -1.079 -0.429 -3.921", "H -1.237 -3.200 -1.206", "H -0.832 -0.216 1.836", "H 1.265 -0.160 -0.160", "H 0.325 0.871 2.240", "H 2.309 -0.021 1.409", "H 2.499 -1.377 0.645", "H 1.923 0.351 3.709", "H 2.259 1.695 3.016", "H -2.005 -1.887 2.249", "H -1.235 -1.990 0.901", "H -1.015 1.489 -2.478", "H -1.503 2.907 -1.945"], "intermediate 5": ["O -1.835 -2.083 0.627", "Ge -2.268 -0.765 -0.500", "O -2.840 -1.344 -2.069", "O -3.642 0.183 0.083", "O -0.810 0.245 -0.581", "Ge 0.593 -0.028 -1.765", "O 1.294 1.775 -1.318", "F 2.092 -0.288 -2.731", "F -0.249 0.744 -3.154", "F -0.001 -1.701 -2.159", "O -0.144 1.064 1.756", "O 2.073 2.298 1.164", "O 0.440 -1.463 1.905", "O 1.689 -0.671 -0.250", "H -2.590 -2.628 0.903", "H -2.100 -1.736 -2.567", "H -3.533 0.482 1.001", "H 1.624 1.957 -0.386", "H 0.716 1.586 1.655", "H 0.683 2.496 -1.553", "H 0.113 0.146 2.084", "H -0.455 0.860 0.797", "H 2.178 3.241 1.379", "H 2.892 1.863 1.454", "H 0.828 -2.049 2.573", "H -0.409 -1.869 1.592", "H 1.237 -1.061 0.569", "H 2.424 -1.253 -0.508"], "intermediate 6": ["O -2.588 -0.399 -2.470", "Ge -1.098 0.415 -1.996", "O -0.967 1.740 -3.150", "O 0.308 -0.702 -2.009", "O -1.231 0.939 -0.294", "Ge -0.140 2.113 0.511", "O 1.332 1.286 1.289", "F -0.458 3.850 0.502", "F 0.877 2.346 -0.979", "F -1.002 1.990 2.084", "O 0.529 -0.430 3.124", "O -0.109 -2.771 -0.205", "O 2.439 -0.262 -0.297", "O -1.286 -1.214 1.363", "H -2.717 -1.250 -2.019", "H -0.255 2.352 -2.894", "H 0.565 -0.974 -2.908", "H 1.076 0.708 2.076", "H 1.187 -1.103 3.365", "H 0.183 -0.083 3.965", "H -0.814 -1.919 0.734", "H 0.083 -2.163 -0.956", "H 1.868 0.653 0.601", "H -1.412 -0.402 0.796", "H 1.745 -0.423 -0.981", "H 3.192 0.131 -0.767", "H -0.626 -0.958 2.081", "H -0.679 -3.469 -0.565"], "saddle 5": ["O -2.679 -0.625 -2.124", "Ge -1.297 0.422 -1.812", "O -1.350 1.813 -2.899", "O 0.150 -0.612 -2.042", "O -1.280 0.861 -0.083", "Ge -0.154 2.039 0.679", "O 1.434 1.266 1.186", "F -0.533 3.757 0.863", "F 0.622 2.451 -0.923", "F -0.850 1.745 2.316", "O 0.942 -0.634 3.012", "O -0.002 -2.814 -0.345", "O 2.376 -0.111 -0.568", "O -1.036 -1.379 1.433", "H -3.527 -0.150 -2.116", "H -0.681 2.470 -2.634", "H 0.344 -0.802 -2.976", "H 1.314 0.648 1.965", "H 1.647 -1.294 3.123", "H 0.681 -0.373 3.911", "H -0.621 -2.033 0.717", "H 0.083 -2.159 -1.075", "H 1.932 0.629 0.332", "H -1.262 -0.547 0.929", "H 1.609 -0.298 -1.174", "H 3.036 0.369 -1.097", "H -0.300 -1.131 2.080", "H -0.597 -3.506 -0.677"], "saddle 6": ["O 0.435 -0.277 -1.991", "Ge 0.268 -1.936 -1.318", "O 0.929 -3.177 -2.375", "O -1.417 -2.168 -0.815", "O 1.204 -2.005 0.162", "Ge 1.793 -0.903 1.420", "O 1.693 0.644 0.200", "F 1.240 0.260 2.636", "F 1.732 -2.201 2.656", "F 3.551 -0.830 1.371", "O 0.588 2.845 1.159", "O -1.709 1.564 0.820", "O -1.829 1.293 -1.706", "O -1.338 -0.831 1.601", "H 0.916 -0.241 -2.836", "H 0.336 -3.406 -3.112", "H -2.069 -1.910 -1.488", "H 1.274 0.484 -0.688", "H -1.562 -1.402 0.833", "H 1.315 1.492 0.584", "H 0.847 3.093 2.062", "H 0.690 3.649 0.621", "H -0.877 2.090 1.013", "H -1.779 1.488 -0.212", "H -1.019 0.779 -1.929", "H -1.752 2.132 -2.188", "H -1.571 0.605 1.180", "H -1.891 -1.133 2.338"]}, "notes_on_the_results": {"doubts": ["By ωB97M-V, the way into intermediate 4 is within 4 kJ/mol of the highest top still to be crossed, so it's uncertain whether that minimum is reached. Without it the barrier is 31 kJ/mol."]}, "run_times": ["search by a learned potential (OrbMol-v2) plus a model of solvation (28 atoms): 1,029 s on 32 vCPUs (AMD EPYC).", "convergence of saddles, with the descents to their ends, by B3LYP-D4 in C-PCM water, in PySCF, 15 runs (28 atoms): 328 to 2,359 s each on 16 vCPUs (AMD EPYC, Intel Xeon).", "relaxation of the lowest candidates by B3LYP-D4 in C-PCM water, in PySCF, 11 runs (28 atoms): 56 to 939 s each on 16 vCPUs (AMD EPYC, Intel Xeon).", "vibrations by B3LYP-D4 in C-PCM water, in PySCF, 14 runs (28 atoms): 688 to 2,031 s each on 32 vCPUs (AMD EPYC, Intel Xeon).", "def2-TZVPD single points in PySCF, in four functionals in SMD water, and in ωB97M-V also in C-PCM and a vacuum, 21 runs (28 atoms): 715 to 1,271 s each on 8 vCPUs (AMD EPYC, Intel Xeon).", "search by a learned potential (OrbMol-v2) plus a model of solvation, 3 runs (13 to 15 atoms): 103 to 392 s each on 16 vCPUs (AMD EPYC, Intel Xeon).", "relaxation of the lowest candidates by B3LYP-D4 in C-PCM water, in PySCF (13 atoms): 231 s on 8 vCPUs (AMD EPYC).", "vibrations by B3LYP-D4 in C-PCM water, in PySCF (13 atoms): 226 s on 16 vCPUs (AMD EPYC).", "relaxation of the lowest candidates by B3LYP-D4 in C-PCM water, in PySCF, 8 runs (2 to 15 atoms): 12 to 165 s each on 4 vCPUs (AMD EPYC, Intel Xeon).", "vibrations by B3LYP-D4 in C-PCM water, in PySCF, 4 runs (2 to 15 atoms): 7 to 311 s each on 4 vCPUs (AMD EPYC).", "search by a learned potential (OrbMol-v2) plus a model of solvation, 3 runs (2 to 9 atoms): 11 to 198 s each on 4 vCPUs (AMD EPYC, Intel Xeon).", "def2-TZVPD single points in PySCF, in four functionals in SMD water, and in ωB97M-V also in C-PCM and a vacuum, 5 runs (2 to 15 atoms): 11 to 304 s each on 4 vCPUs (AMD EPYC)."]}